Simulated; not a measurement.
{"material": "amorphous Y₀.₇Lu₀.₃O₁.₅ on GaN", "family": "amorphous insulators on GaN and silicon carbide", "design": {"channel": "GaN", "host": "Y", "guest": "Lu", "share": 0.3, "nitrogen": 0}, "what": "one cell of amorphous Y₀.₇Lu₀.₃O₁.₅", "formula": "Lu12Y28O60", "method": "Quenched from the melt with the learned potential PET-MAD, which also gave the vibrations, and relaxed with its cell in r²SCAN (our DFT code). The gap with vibrations is from one snapshot, so its difference from the gap at rest is noisy. A gap is at Γ. It passes over one filled level for every 20 anions, and up to as many empty ones that are spread over fewer than ten atoms. The optical permittivity is from r²SCAN in VASP.", "check_against_measurements": {"summary": "Barriers for holes were compared with 18 photoemission values from three groups, mostly of simple oxides on GaN. A change of insulator within one group's values was 0.63 eV off, against 1.03 eV for predicting no change, but among the metal oxides alone it was hardly better than predicting no change. Barriers for electrons failed the same check (1.6 eV off, no better than no change), and oxynitrides, the interface's own dipole and the other properties are unchecked.", "properties": {"barrier for holes": {"bar": "missed, with an error in a change of 0.63 eV, where 0.5 was allowed and predicting no change gives 1.03", "least_change_taken_as_resolved": "0.65 eV"}}, "failed": {"barrier for electrons": "an error in a change of 1.63 eV, against a bar of 0.50 and 1.60 for predicting no change"}}, "known_limit": "Against 12 measured cases on GaN and SiC, ten of this method's conduction edges were within about 0.8 eV, as often high as low. MgO's was about 3 eV too low, and that of an oxide of Al and Ti 1.5 eV too high. So a change in the barrier for electrons between insulators was no better than predicting none.", "caveats": ["By our own rule, a cell is partly crystallised if its cations' strongest Bragg peak is over half a perfect crystal's. Glassy ones have 0.15 to 0.4 of it, and some lie between.", "The hybrid's gaps of these glasses can miss those of real films by about 2 eV either way. Silica's is 9.9 eV against a measured 8.9 (Afanas'ev and Stesmans, 2000), and MgO's barriers on GaN are 2.3 eV for holes and 0.1 for electrons, against a measured 1.2 and 2.8 (Supardan and colleagues, 2019)."], "quench_ps": 13.8, "partly_crystallised": true, "density_g_cm3": 6.268, "optical_permittivity_zz": 3.742, "gap_ev": {"r2scan": 3.825, "hse06": 4.9, "dielectric_dependent_pbe0": 5.787, "dielectric_dependent_pbe0_with_vibrations": 5.53}, "cations": {"Lu": {"anions_around": 6.0, "median_bond_angstrom": 2.235}, "Y": {"anions_around": 6.214, "median_bond_angstrom": 2.281}}, "largest_force_left_ev_angstrom": 0.032, "structure_from_learned_potential": {"lattice_angstrom": [[11.369, 0.0, 0.0], [0.0, 11.369, 0.0], [0.0, 0.0, 11.369]], "sites_fractional": [["Lu", 0.4258, 0.7713, 0.5466], ["O", 0.3159, 0.64, 0.647], ["O", 0.314, 0.388, 0.7485], ["Y", 0.0085, 0.2121, 0.6858], ["Lu", 0.2901, 0.7511, 0.0854], ["Y", 0.5803, 0.6841, 0.2304], ["Y", 0.9096, 0.5028, 0.7064], ["Y", 0.4611, 0.5463, 0.7593], ["O", 0.522, 0.1489, 0.1854], ["O", 0.0123, 0.5316, 0.533], ["O", 0.7383, 0.0747, 0.3737], ["Y", 0.7276, 0.2267, 0.4992], ["O", 0.8952, 0.6653, 0.0495], ["Y", 0.9231, 0.299, 0.9611], ["O", 0.0191, 0.1922, 0.0927], ["Y", 0.6801, 0.3181, 0.7741], ["Y", 0.8343, 0.8343, 0.1358], ["O", 0.5558, 0.4128, 0.6591], ["Lu", 0.2591, 0.7286, 0.8013], ["Y", 0.9958, 0.7321, 0.8936], ["O", 0.5363, 0.3322, 0.9278], ["O", 0.3458, 0.5821, 0.9096], ["Y", 0.0347, 0.5878, 0.1698], ["O", 0.3631, 0.8839, 0.6888], ["Y", 0.3687, 0.2391, 0.8888], ["Lu", 0.7026, 0.7212, 0.7033], ["O", 0.0473, 0.43, 0.046], ["O", 0.1227, 0.9373, 0.4384], ["Y", 0.8258, 0.0142, 0.8289], ["Lu", 0.747, 0.9206, 0.4795], ["Lu", 0.0589, 0.0279, 0.0221], ["O", 0.4891, 0.07, 0.948], ["Y", 0.1892, 0.1273, 0.4448], ["O", 0.2814, 0.1575, 0.2372], ["Lu", 0.0941, 0.8617, 0.2746], ["Lu", 0.6341, 0.1782, 0.0318], ["O", 0.6589, 0.9039, 0.7962], ["Y", 0.8952, 0.1523, 0.2419], ["O", 0.7018, 0.9991, 0.0866], ["O", 0.7063, 0.8331, 0.3126], ["Y", 0.5222, 0.0107, 0.6965], ["O", 0.9631, 0.9751, 0.1902], ["O", 0.9866, 0.1236, 0.8607], ["O", 0.3723, 0.1369, 0.7274], ["O", 0.7512, 0.1774, 0.8842], ["Y", 0.0121, 0.3803, 0.404], ["Y", 0.1703, 0.3012, 0.1615], ["O", 0.5444, 0.663, 0.6244], ["O", 0.6044, 0.3409, 0.3983], ["O", 0.1935, 0.9183, 0.1211], ["O", 0.3566, 0.4373, 0.4842], ["O", 0.9225, 0.9019, 0.957], ["Y", 0.5527, 0.8683, 0.9659], ["O", 0.6675, 0.7519, 0.0675], ["O", 0.1933, 0.6987, 0.2479], ["Y", 0.4384, 0.258, 0.3153], ["Lu", 0.7396, 0.4144, 0.2534], ["O", 0.3768, 0.1601, 0.4677], ["O", 0.1451, 0.666, 0.9982], ["O", 0.6021, 0.6454, 0.8513], ["O", 0.5763, 0.9003, 0.5443], ["O", 0.6317, 0.508, 0.1155], ["O", 0.691, 0.5769, 0.3484], ["O", 0.8383, 0.3118, 0.6422], ["O", 0.2342, 0.1, 0.9528], ["O", 0.7815, 0.2715, 0.1234], ["Y", 0.5785, 0.5219, 0.4929], ["O", 0.8434, 0.2947, 0.3681], ["Lu", 0.1696, 0.4771, 0.9089], ["Lu", 0.4466, 0.4721, 0.0535], ["O", 0.4593, 0.6629, 0.3946], ["Y", 0.2418, 0.0048, 0.7797], ["O", 0.1111, 0.8521, 0.7718], ["Y", 0.3132, 0.5518, 0.3158], ["O", 0.2843, 0.3597, 0.0082], ["O", 0.9044, 0.5016, 0.2856], ["O", 0.383, 0.4037, 0.2151], ["Y", 0.3498, 0.0373, 0.1018], ["O", 0.0405, 0.3675, 0.7985], ["O", 0.8638, 0.7967, 0.5518], ["Y", 0.024, 0.9086, 0.6005], ["O", 0.8728, 0.0328, 0.6313], ["O", 0.9503, 0.7439, 0.2784], ["O", 0.1047, 0.5969, 0.7696], ["O", 0.4645, 0.8833, 0.1584], ["Y", 0.6055, 0.9873, 0.2469], ["O", 0.7605, 0.5704, 0.5883], ["O", 0.1311, 0.0685, 0.636], ["Lu", 0.7359, 0.5905, 0.9712], ["O", 0.1452, 0.4525, 0.2816], ["O", 0.8458, 0.6625, 0.8051], ["Y", 0.8622, 0.638, 0.4265], ["O", 0.8, 0.4334, 0.873], ["O", 0.6023, 0.1766, 0.6432], ["O", 0.4113, 0.627, 0.1531], ["Y", 0.4165, 0.2848, 0.6051], ["O", 0.1276, 0.2994, 0.5492], ["O", 0.3556, 0.842, 0.9286], ["Y", 0.1951, 0.4805, 0.6166], ["O", 0.0614, 0.2087, 0.3262]]}, "structure_after_r2scan": {"lattice_angstrom": [[11.297, -0.082, -0.138], [-0.082, 11.463, 0.147], [-0.138, 0.147, 11.355]], "sites_fractional": [["Lu", 0.4235, 0.7692, 0.5392], ["O", 0.3132, 0.6421, 0.6428], ["O", 0.3161, 0.3865, 0.7472], ["Y", 0.013, 0.2178, 0.6901], ["Lu", 0.2919, 0.7551, 0.0885], ["Y", 0.5824, 0.6817, 0.2266], ["Y", 0.9117, 0.5068, 0.7094], ["Y", 0.4604, 0.5446, 0.7558], ["O", 0.5225, 0.1433, 0.188], ["O", 0.011, 0.5289, 0.5336], ["O", 0.7418, 0.072, 0.3709], ["Y", 0.7328, 0.219, 0.5026], ["O", 0.8965, 0.6689, 0.0515], ["Y", 0.9217, 0.2995, 0.9627], ["O", 0.0202, 0.1926, 0.0947], ["Y", 0.6807, 0.3194, 0.7735], ["Y", 0.8338, 0.8352, 0.1345], ["O", 0.5554, 0.4144, 0.6602], ["Lu", 0.2592, 0.7267, 0.7968], ["Y", 0.9974, 0.7369, 0.8972], ["O", 0.536, 0.33, 0.9305], ["O", 0.3468, 0.5793, 0.9054], ["Y", 0.0359, 0.5886, 0.1727], ["O", 0.3613, 0.8831, 0.6798], ["Y", 0.3649, 0.2402, 0.8867], ["Lu", 0.7033, 0.7207, 0.7034], ["O", 0.0458, 0.4315, 0.0492], ["O", 0.1213, 0.9398, 0.4412], ["Y", 0.8199, 0.0185, 0.8249], ["Lu", 0.7484, 0.9184, 0.4785], ["Lu", 0.0563, 0.0317, 0.0222], ["O", 0.4837, 0.0722, 0.9539], ["Y", 0.1888, 0.1275, 0.4516], ["O", 0.2816, 0.1552, 0.2373], ["Lu", 0.0965, 0.8617, 0.2779], ["Lu", 0.6321, 0.1795, 0.0327], ["O", 0.6515, 0.9064, 0.7908], ["Y", 0.8966, 0.1515, 0.2445], ["O", 0.6973, 0.9966, 0.0854], ["O", 0.7105, 0.8296, 0.3101], ["Y", 0.5181, 0.0118, 0.679], ["O", 0.963, 0.9758, 0.1918], ["O", 0.9808, 0.1278, 0.8613], ["O", 0.3722, 0.1365, 0.727], ["O", 0.748, 0.177, 0.8866], ["Y", 0.0141, 0.3805, 0.4053], ["Y", 0.1713, 0.3028, 0.166], ["O", 0.544, 0.6637, 0.6204], ["O", 0.6067, 0.3386, 0.4013], ["O", 0.1918, 0.9178, 0.1206], ["O", 0.3568, 0.4444, 0.4887], ["O", 0.92, 0.9044, 0.9542], ["Y", 0.5508, 0.879, 0.9658], ["O", 0.6656, 0.7517, 0.0617], ["O", 0.1971, 0.7005, 0.2524], ["Y", 0.4428, 0.2514, 0.314], ["Lu", 0.739, 0.4113, 0.2571], ["O", 0.3788, 0.1602, 0.4706], ["O", 0.1478, 0.6636, 0.0003], ["O", 0.6064, 0.6361, 0.8455], ["O", 0.5714, 0.9046, 0.5298], ["O", 0.6321, 0.5066, 0.1151], ["O", 0.6925, 0.5736, 0.3472], ["O", 0.8398, 0.31, 0.6463], ["O", 0.2312, 0.0983, 0.9501], ["O", 0.7815, 0.2715, 0.1257], ["Y", 0.5813, 0.5222, 0.4935], ["O", 0.8462, 0.2908, 0.371], ["Lu", 0.1679, 0.4797, 0.9135], ["Lu", 0.4453, 0.4704, 0.0528], ["O", 0.4631, 0.6638, 0.3902], ["Y", 0.2479, 0.999, 0.7841], ["O", 0.1107, 0.8516, 0.7719], ["Y", 0.3166, 0.5487, 0.3157], ["O", 0.2833, 0.3563, 0.0083], ["O", 0.9046, 0.502, 0.2877], ["O", 0.3823, 0.4, 0.218], ["Y", 0.3483, 0.0393, 0.1036], ["O", 0.0436, 0.3704, 0.8004], ["O", 0.8653, 0.7945, 0.5526], ["Y", 0.0221, 0.9115, 0.6022], ["O", 0.8622, 0.0305, 0.6249], ["O", 0.953, 0.7429, 0.2793], ["O", 0.1037, 0.5989, 0.7695], ["O", 0.4613, 0.8805, 0.1559], ["Y", 0.6059, 0.9816, 0.2472], ["O", 0.7602, 0.5725, 0.5901], ["O", 0.1274, 0.0697, 0.6406], ["Lu", 0.7378, 0.589, 0.9722], ["O", 0.1464, 0.4529, 0.283], ["O", 0.8495, 0.664, 0.8062], ["Y", 0.864, 0.638, 0.4265], ["O", 0.8017, 0.4348, 0.8735], ["O", 0.6024, 0.1803, 0.6428], ["O", 0.4106, 0.6235, 0.1503], ["Y", 0.415, 0.2881, 0.6044], ["O", 0.1336, 0.3006, 0.5521], ["O", 0.3511, 0.8452, 0.9238], ["Y", 0.1944, 0.4821, 0.6181], ["O", 0.0642, 0.2115, 0.3292]]}, "run_times": ["r²SCAN and HSE06 on the channel's crystal in our DFT code (4 atoms): 11 s on 16 vCPUs (Intel Xeon).", "melt, quench and vibrations of the glass with PET-MAD, 6 runs (100 atoms): 2,260 to 3,544 s each on 4 vCPUs (AMD EPYC).", "r²SCAN relaxation of the glass in our DFT code, 6 runs (100 atoms): 144 to 1,182 s each on 16 vCPUs (AMD EPYC, Intel Xeon).", "levels of the glass in our DFT code, once with HSE06 and twice with dielectric-dependent PBE0, 6 runs (100 atoms): 409 to 919 s each on 16 vCPUs (AMD EPYC, Intel Xeon).", "melt and quench of the insulator on the channel with PET-MAD, 10 runs (277 atoms): 638 to 1,367 s each on 16 vCPUs (AMD EPYC, Intel Xeon).", "r²SCAN relaxation of the stack in our DFT code, 10 runs (367 atoms): 310 to 1,149 s each on 16 vCPUs (AMD EPYC, Intel Xeon)."]}